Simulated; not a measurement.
{"formula": "Gd2O3", "space_group": "R-3c", "property": "band gap and magnetic moments under pressure", "method": {"name": "r²SCAN, from cells of slightly less and more volume with the shape and atoms relaxed, at 0 K", "program": "dft", "known_error": "In our tests of r²SCAN on nine mostly stiff crystals without moments, the gap's dE/d ln V was on average 1.0 eV from the measured one and its dE/dP 7 meV per GPa, though a soft crystal's error per GPa can be many times that, and those tests say nothing of a magnet's slopes."}, "notes": ["The remaining notes are on the crystal's structure and ground state.", "The gap in r²SCAN is typically 20 to 30% too narrow, by our tests.", "r²SCAN can choose the wrong magnetic order, or give one to a crystal that really has none."], "caution": "Some of these results are doubtful; see the notes after them.", "values": {"gap_slope_with_pressure_meV_per_GPa": -3.2, "gap_slope_with_log_volume_eV": 0.41, "least_direct_gap_slope_with_log_volume_eV": 0.08, "log_moment_slope_with_log_volume": 0.02, "hydrostatic_bulk_modulus_GPa": 131}, "measured": ["Measured on Gd2O3 (cubic C-type, Ia-3): bulk modulus 118 GPa (Birch-Murnaghan fit with free pressure derivative 13.9, uncertainty 21 GPa, high-pressure XRD).", "Measured on Gd2O3 (Ia-3): bulk modulus 125 GPa (powder, equation of state).", "Measured on Gd2O3 (Ia-3): bulk modulus 134 GPa (powder, equation of state)."], "structure": {"cell": {"a": 5.899, "c": 15.235}, "sites": [["Gd", "12c", 0, 0, 0.1406], ["O", "18e", 0.2907, 0, 0.25]], "relaxed_in": "r²SCAN", "starting_structure": "a calculated one from the Alexandria database"}, "ground_state": {"method": "r²SCAN", "program": "dft", "energy_above_hull_meV_per_atom": 49, "band_gap_eV": 4.45, "magnetic_order": "antiferromagnetic"}, "notes_on_the_results": {"notes": ["With 2% less and more volume (steps of 0.02 in ln V), and the shape and atoms relaxed, in the same magnetic order, the pressure changes by +2.70 and −2.55 GPa, which is a bulk modulus of 131 GPa. Each 1% of volume changes a by 0.20% and c by 0.59%.", "The r²SCAN gap changes by −11 meV when squeezed and by +6 meV when stretched, so dE/d ln V is 0.41 eV and dE/dP is −3.2 meV per GPa. The two sides differ, so that slope is rough.", "The least direct gap changes by −4 meV when squeezed and by −1 meV when stretched, so its dE/d ln V is 0.08 eV and its dE/dP is −0.6 meV per GPa. The two sides differ, so that slope is rough.", "The integral of the spin density's size, which is 2.82 μB per atom, changes by −0.04% when squeezed and by +0.04% when stretched, so d ln m/d ln V is 0.02.", "A slope of under 1 eV in the volume is within the method's error, so even its sign is unsure.", "The remaining notes are on the crystal's structure and ground state.", "The crystal lies 49 meV per atom above another structure of this formula, a measured one (COD 4004084) in space group Ia-3."]}, "run_times": {"this_property": ["r²SCAN relaxation in a fixed cell, 5 runs (10 atoms, 320 k-points, spin-polarised): from 17 s (2 steps) to 23 s (3 steps) on 16 vCPUs (AMD EPYC), summing to 1.7 min.", "r²SCAN single point with band energies, 3 runs (10 atoms, 320 k-points, bands at 36 k-points, spin-polarised): 12 to 15 s each on 16 vCPUs (AMD EPYC), summing to 40 s.", "Together these used 38 vCPU-minutes."]}}